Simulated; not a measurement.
{"title": "A matched pair for the selective deposition of Mo: Mo(NtBu)₂(NMe₂)₂, with aniline as the inhibitor, on W(110) and on Si₃N₄", "precursor": "Mo(NtBu)₂(NMe₂)₂ [bis(tert-butylimido)bis(dimethylamido)molybdenum]", "inhibitor": "aniline", "co-reactant": "H₂ [hydrogen]", "series": ["Selective deposition: each precursor, after aniline, on two surfaces. The first is bare W(110), and the second is amorphous Si₃N₄ with 4.3 NH₂ and 4.3 NH per nm²", "Selective deposition: Mo(NtBu)₂(NMe₂)₂ [bis(tert-butylimido)bis(dimethylamido)molybdenum], after each inhibitor, on two surfaces. The first is bare W(110), and the second is amorphous Si₃N₄ with 4.3 NH₂ and 4.3 NH per nm²"], "method": "Plane-wave PAW DFT, on periodic slabs. Learned potentials quenched any glass and proposed the poses and paths, and r²SCAN+rVV10 refined the lowest, so it gives the structures, bond lengths and charges. The other functionals' energies are single points on those structures, with hybrids only where the slab has a gap. A lower pose or path may exist, and only a few sorts of first reaction were searched. On a layer those were up to three sorts at what is left of the surface, and one attack on the inhibitor.", "known_errors": "Such calculations failed our test of whether they predict a measured selectivity. A kinetic rule, which we fixed beforehand, turned their energies into a call of growth on one surface, on the other, or with no selectivity. It was right for 22 of 50 published cases (44%), where always saying “no selectivity” is right for 25. Of the 25 selective cases it got 6 and had 3 backwards, and it called 9 of the other 25 selective. Where all the functionals agreed it was right for 19 of 38. On 24 further cases it got 11, as does that same guess. This tests the slabs, the energies and that rule together, and says nothing of any one energy's accuracy. The simpler comparisons of rates that are given here weren't tested themselves, and neither they nor the methods' agreement should be read as a forecast of whether or where a film grows. Each surface is one small, ideal patch, which is taken to stay as it is. A rate is that of the most reactive site that was found, however scarce, so a face with few such sites can seem as reactive as one with many. Steps, grain boundaries, dirt, later reactions, the precursor's decomposition in the gas and the growth of nuclei are left out, so a ratio of first steps' rates isn't a film's selectivity. This method's transition states missed our check against measurements: r²SCAN+rVV10 put 18 of 19, mostly of small molecules on silicon and metals, lower against the gas than experiments do, and was off by 0.38 eV on average (76% of their mean size, or 3.7 decades in a rate at 250 °C), and rev-vdW-DF2 by 0.30 eV (59%). A second check judged r²SCAN+rVV10's mean errors by pass marks that we fixed beforehand. Its measurements are mostly of small molecules, and its desorptions mostly of weakly bound ones, near 200 K. The 55 free-energy barriers to desorption from metals were 22% off, mostly too high, which passes, but is no better than guessing one value for all (rev-vdW-DF2 was 30% off, mostly too low, and misses). Without Au and Ag r²SCAN+rVV10's error is 32%, which would miss. The 31 on bare oxides and graphite were 18% off, which passes (rev-vdW-DF2 was 29% off, and misses). The 20 prefactors of desorption were 1.5 decades off, mostly too high, which only just passes, but is no better than guessing one value for all. The 16 free-energy barriers to a first reaction on metals were 26% off, mostly too low, which misses (rev-vdW-DF2 was 26% off, mostly too low, and misses). The 14 free-energy barriers to a layer's decomposition on metals were 51% off, mostly too high, which misses, and is no better than guessing one value for all (rev-vdW-DF2 was 50% off, and misses). The worst was four times too high, in a perfect layer that left its fragments no free site, and 3 more layers gave no value. The 10 chances that a precursor reacts at a collision were 4.2 decades off, too high in 8, which misses, and is no better than guessing one value for all (rev-vdW-DF2 was 4.0 decades off, too high in 8, and misses). About half of those references are our estimates from the dose that saturates a face, whereas the calculation is for its best site. The 12 chances that H₂ or CH₄ reacts at a collision with a metal were 1.6 decades off, too high in 12, which passes (rev-vdW-DF2 was 1.0 decades off, too high in 10, and passes). The 43 full layers' densities were 27% off, which misses. On metals the outcome was right for 42 of 43 molecules that react on heating, and 18 of 27 that leave whole, which misses. Another 5 of its slowest cases hadn't ended. No rate was checked for a precursor of Mo, Ru or Hf, on a native oxide, or for any precursor on a layer. The Si₃N₄ slab isn't in its lowest form. The values here count from the slab as it was prepared, unless they say otherwise.", "definitions": "Energies are electronic ones, in eV, with no zero-point term. A binding energy, a top and a reaction energy count from the surface and the molecule apart, and are negative where they lie lower. A reaction's top is its highest saddle, or what stands in for one, and its products may lie higher still. Its barrier is that top above the whole molecule's bound state, as it's given. No barrier was searched between that state and the gas or a path's start, so the desorption barrier is taken as the binding's size. A reaction's values are those of the site where its path was followed, and its product may lie lower at another. A table of the fastest reaction's rates takes each method's own fastest at each temperature. But on a layer each reaction's way in from the gas was followed too, and gives the top where it's the harder step. A layer's loss counts from the intact layer, with any co-reactant apart. It's that of one of the better-held molecules, so a weaker one may go sooner, and the last ones later. A method that has no value for it is given r²SCAN+rVV10's in the fates. Those and the uptakes are a freshly dosed layer's, before any co-reactant. A star marks what is bound to the surface, and ·H a molecule or ligand that has taken up a hydrogen.", "rates": {"about": "Rates are by transition-state theory, from each named method's energies on r²SCAN+rVV10's structures, with a value for each temperature. The spread is the range of the methods' logarithms. rev-vdW-DF2 and optB88-vdW are close kin, so their agreement shows little. Gases are ideal, with their translation, rigid rotation, symmetry number and spin. Calculated vibrations are r²SCAN+rVV10's harmonic ones, of the whole molecule and of the surface's light atoms that it engages. A small imaginary one counts as real, and any under 50 cm⁻¹ is raised to that. Estimated vibrations come from a rule of ours, which turns a gas's rigid motions into soft vibrations and is fitted to calculated ones, so their prefactors are only typical ones. On 919 calculated states, most of them outside that fit, it misses the free energy's thermal part by 12% on average (about 13-fold in a rate at 280 °C), and by far more with bulky ligands, so it's shifted to match a like calculated state where there is one. For a bulky precursor that is bonded or reacting on an insulator's layer, that shift instead comes from fits of ours to how tightly its structure is held, made on about 4,000 calculated states. With each face left out in turn, they miss those states' thermal part by 5% on average (about threefold in a rate at 250 °C). They're less sure in the most crowded states, and at a top that is no saddle. On a conductor's layer the same fits are used, and are less sure, since they were made on insulators. They're corrected there by half of their mean miss on the clean face, for that precursor or else for others. Every site is taken to cover 0.2 nm², to match the calculated one, to ignore its neighbours and to trap each molecule that strikes it while it's empty. Desorption follows from that by detailed balance. “At once” marks a constant over kT/h, about 10¹³ s⁻¹, where this theory fails and no spread is given. A reaction's rate is how fast an unreacted site is converted for good, if that were its only reaction. A product can fall back until its by-product leaves, or until a further step uses it up, which is assumed to take a second. Only the time that a site spends unreacted is counted, so a rate can exceed that step's. A layer's group that leaves as a molecule counts as lost only once it's in the gas. An H atom that splits off an arriving molecule on a metal is assumed not to return. The rate includes the wait for a molecule, so it can't exceed the collisions, and methods that all reach that limit may still differ on the barrier. Tunnelling, other conformers and a weakly bound molecule's free gliding are left out, so the spread isn't the whole error. These are single steps on an ideal face, and not rates of growth.", "celsius": [150, 250, 350], "pressures_Pa": {"precursor": 10, "inhibitor": 100, "co-reactant": 100}}, "surfaces": {"W(110)": {"is": "bare W(110)", "work_function_eV": {"r²SCAN+rVV10": 4.99}}, "Si₃N₄": {"is": "amorphous Si₃N₄ with 4.3 NH₂ and 4.3 NH per nm²", "note": "This is one patch of 1.2 nm² of one glass, whose sites differ from each other and from other patches'. Its top has tetrahedra that share an edge, which may be unusually reactive.", "slab's_band_edges_from_the_vacuum_eV": {"r²SCAN+rVV10": {"highest_filled": -4.53, "lowest_empty": -0.76}, "HSE06-D3(BJ)": {"highest_filled": -5.15, "lowest_empty": -0.75}}}}, "precursor_on_the_clean_surfaces": {"W(110)": {"cell": "1.48 nm², 84 atoms before the gas, 3×3 k-points and 510 eV", "whole_molecule": {"held_by": "4 bonds between its N and the face's W and 4 bonds between its Mo and the face's W", "shortest_distances_Å": {"its N to the face's W": 1.96, "its Mo to the face's W": 2.66}, "its_most_stretched_bond": "Mo–N, by 19%", "bader_charge_of_the_bound_molecule_e": -1.73, "binding_energy_eV": {"r²SCAN+rVV10": -5.56, "rev-vdW-DF2": -4.83, "optB88-vdW": -4.79, "spread": "0.77 eV (14%)"}, "vibrations": "calculated", "desorption": {"log10_prefactor_per_second_at_250_C": 24.5, "log10_rate_constant_per_second": {"r²SCAN+rVV10": [-42.0, -29.3, -20.7], "rev-vdW-DF2": [-33.3, -22.2, -14.7], "optB88-vdW": [-32.8, -21.8, -14.4], "spread": [9.2, 7.5, 6.3]}}}, "fastest_reaction_by_r²SCAN+rVV10_at_250_C": {"equation": "Mo(NtBu)₂(NMe₂)₂ → C₁₂H₂₉MoN₄* + H*, by C–H scission", "doubts": ["Some of these results are doubtful; see the notes after them."], "sort": "scission of one of its C–H bonds", "lengths_at_its_top_Å": {"C–H, parting": 1.54}, "bader_charge_of_the_gas's_atoms_at_its_end_e": -2.61, "reaction_energy_eV": {"r²SCAN+rVV10": -6.6, "rev-vdW-DF2": -5.7, "optB88-vdW": -5.53, "spread": "1.07 eV (16%)"}, "vibrations": "calculated and estimated", "log10_prefactor_per_second_at_250_C": 13.1, "notes_on_the_results": {"doubts": ["Its reaction energy is that of a lower form of the product, to which no way was calculated."]}}, "other_reactions": [{"equation": "Mo(NtBu)₂(NMe₂)₂ → Mo(NtBu)₂(NMe₂)* + NMe₂*", "doubts": ["Some of these results are doubtful; see the notes after them."], "r²SCAN+rVV10": {"reaction_energy_eV": -6.08}, "notes_on_the_results": {"doubts": ["One of its bonds parts where no saddle was located, so its saddle is that of another stage.", "Its saddle is very loose, or another motion's."]}}, {"equation": "Mo(NtBu)₂(NMe₂)₂ → Mo(NtBu)(NMe₂)₂* + NtBu*", "doubts": ["Some of these results are doubtful; see the notes after them."], "r²SCAN+rVV10": {"reaction_energy_eV": -6.84}, "notes_on_the_results": {"doubts": ["One of its bonds parts where no saddle was located, so its saddle is that of another stage."]}}]}, "Si₃N₄": {"cell": "2.33 nm², 210 atoms before the gas, 1×1 k-points and 510 eV", "whole_molecule": {"held_by": "no bond or hydrogen bond, going by distances", "shortest_distances_Å": {"its Mo to the face's H": 3.03}, "bader_charge_of_the_bound_molecule_e": -0.01, "binding_energy_eV": {"r²SCAN+rVV10": -1.11, "rev-vdW-DF2": -0.93, "optB88-vdW": -1.3, "HSE06-D3(BJ)": -1.22, "ωB97M-V": -1.21, "spread": "0.37 eV (33%)"}, "vibrations": "calculated", "desorption": {"log10_prefactor_per_second_at_250_C": 19.0, "log10_rate_constant_per_second": {"r²SCAN+rVV10": [7.0, 9.3, 10.9], "rev-vdW-DF2": [9.2, 11.1, 12.3], "optB88-vdW": [4.8, 7.5, 9.3], "HSE06-D3(BJ)": [5.7, 8.3, 10.0], "ωB97M-V": [5.8, 8.4, 10.0], "spread": [4.4, 3.6, 3.0]}}}, "fastest_reaction_by_r²SCAN+rVV10_at_250_C": {"equation": "N–H* + Mo(NtBu)₂(NMe₂)₂ → N–Mo(NtBu)₂(NMe₂)* + HNMe₂", "sort": "exchange of its NMe₂ with the face's N–H", "lengths_at_its_top_Å": {"N–H, parting": 1.27, "H–N, forming": 1.35, "Mo–N, forming": 2.37}, "reaction_energy_with_the_by_product_in_the_gas_eV": {"r²SCAN+rVV10": -0.75, "rev-vdW-DF2": -0.62, "optB88-vdW": -0.9, "HSE06-D3(BJ)": -1.0, "ωB97M-V": -0.89, "spread": "0.38 eV (51%)"}, "desorption_barrier_of_the_by_product_eV": "The products lie under 0.1 eV higher apart than where the path ended, which may be a strained state.", "vibrations": "calculated", "log10_prefactor_per_second_at_250_C": 10.0}, "other_reactions": [{"equation": "Mo(NtBu)₂(NMe₂)₂ → MoC₁₂H₃₀N₄*, with new covalent bonds, with further changes of bonds", "doubts": ["Some of these results are doubtful; see the notes after them."], "r²SCAN+rVV10": {"reaction_energy_eV": -1.83}, "notes_on_the_results": {"doubts": ["Bonds other than its own changed too, and the energies include that.", "Its reaction energy is that of a lower form of the product, to which no way was calculated."]}}, {"equation": "N–H* + Mo(NtBu)₂(NMe₂)₂ → N–Mo(NtBu)(NHtBu)(NMe₂)₂*", "r²SCAN+rVV10": {"reaction_energy_eV": -0.72}, "notes_on_the_results": {"doubts": ["At 250 °C its product mostly falls back.", "A path with a saddle 0.32 eV lower was passed over, for its poorer product or its other stages."]}}]}}, "inhibitor_on_the_clean_surfaces": {"W(110)": {"cell": "1.13 nm², 64 atoms before the gas, 3×3 k-points and 510 eV", "whole_molecule": {"held_by": "10 bonds between its C and the face's W and 1 bond between its N and the face's W", "shortest_distances_Å": {"its C to the face's W": 2.19, "its N to the face's W": 2.28}, "its_most_stretched_bond": "C–C, by 6%", "bader_charge_of_the_bound_molecule_e": -1.12, "binding_energy_eV": {"r²SCAN+rVV10": -3.68, "rev-vdW-DF2": -3.2, "optB88-vdW": -2.91, "spread": "0.77 eV (21%)"}, "vibrations": "calculated", "desorption": {"log10_prefactor_per_second_at_250_C": 19.5, "log10_rate_constant_per_second": {"r²SCAN+rVV10": [-24.6, -16.1, -10.4], "rev-vdW-DF2": [-18.8, -11.5, -6.5], "optB88-vdW": [-15.3, -8.7, -4.2], "spread": [9.3, 7.4, 6.2]}}}, "fastest_reaction_by_r²SCAN+rVV10_at_250_C": {"equation": "aniline → NHPh* + H*, by N–H scission", "doubts": ["Some of these results are doubtful; see the notes after them."], "sort": "scission of its N–H bond", "lengths_at_its_top_Å": {"N–H, parting": 1.38}, "bader_charge_of_the_gas's_atoms_at_its_end_e": -1.82, "vibrations": "calculated", "log10_prefactor_per_second_at_250_C": 13.5, "notes_on_the_results": {"doubts": ["By r²SCAN+rVV10 at 250 °C its H could return within a second, so its rate holds only if that H is carried off.", "Its reaction energy is that of a lower form of the product, to which no way was calculated."]}}, "other_reactions": [{"equation": "aniline → C₆H₆N* + H*, by C–H scission"}]}, "Si₃N₄": {"cell": "1.16 nm², 105 atoms before the gas, 1×1 k-points and 510 eV", "whole_molecule": {"held_by": "1 hydrogen bond between its H and the face's N", "shortest_distances_Å": {"its H to the face's N": 2.11}, "bader_charge_of_the_bound_molecule_e": -0.02, "binding_energy_eV": {"r²SCAN+rVV10": -0.89, "rev-vdW-DF2": -0.82, "optB88-vdW": -0.97, "HSE06-D3(BJ)": -0.98, "ωB97M-V": -0.91, "spread": "0.16 eV (18%)"}, "vibrations": "calculated", "desorption": {"log10_prefactor_per_second_at_250_C": 17.1, "log10_rate_constant_per_second": {"r²SCAN+rVV10": [7.8, 9.6, 10.8], "rev-vdW-DF2": [8.7, 10.3, 11.4], "optB88-vdW": [6.8, 8.8, 10.1], "HSE06-D3(BJ)": [6.8, 8.8, 10.1], "ωB97M-V": [7.6, 9.4, 10.7], "spread": [1.9, 1.5, 1.3]}}}, "fastest_reaction_by_r²SCAN+rVV10_at_250_C": {"equation": "aniline → NHPh* + H*, by N–H scission, opening one of the face's Si–N bonds", "sort": "scission of its N–H bond", "lengths_at_its_top_Å": {"N–H, parting": 1.36, "N–Si, parting": 1.89, "H–N, forming": 1.26, "N–Si, forming": 2.05}, "bader_charge_of_the_gas's_atoms_at_its_end_e": -0.46, "vibrations": "calculated", "log10_prefactor_per_second_at_250_C": 11.9}, "other_reactions": [{"equation": "NH₂* + aniline → NHPh* + NH₃", "r²SCAN+rVV10": {"reaction_energy_with_the_by_product_in_the_gas_eV": -0.27}}]}}, "inhibitor_layers": {"W(110)": {"form": "a layer of C₆H₆N from aniline, held by N–W and C–W bonds (aniline → C₆H₆N* + ½ H₂)", "molecules_in_the_cell": 4, "molecules_per_nm2": 2.7, "height_Å": 3.5, "bonds_to_the_face": {"N–W": {"for_each_molecule": 2.0, "mean_Å": 2.21}, "C–W": {"for_each_molecule": 6.0, "mean_Å": 2.4}}, "share_of_the_face_hidden_from_above": 0.9, "widest_opening_from_above_Å": 1.9, "widest_opening_with_one_missing_Å": 4.2, "energy_of_adding_the_first_eV": {"r²SCAN+rVV10": -3.16, "rev-vdW-DF2": -2.84, "optB88-vdW": -2.62, "spread": "0.54 eV (17%)"}, "loss_by_H₂": {"equation": "C₆H₆N* + H₂ → aniline + H*", "doubts": ["Some of these results are doubtful; see the notes after them."], "note": "In r²SCAN+rVV10 its top is crossed far faster than this, and the rate is set by the escape of what leaves.", "reaction_energy_with_the_by_product_in_the_gas_eV": {"rev-vdW-DF2": 1.9, "optB88-vdW": 1.74}, "vibrations": "calculated", "notes_on_the_results": {"doubts": ["Its path passes through a minimum at -1.43 eV in r²SCAN+rVV10, and its rate includes the wait there, with another state's vibrations standing in for that minimum's.", "The layer is crowded, in that its weakest molecule gains 1.6 eV less than a lone one in r²SCAN+rVV10. Any one molecule's loss can relieve that, so a fast loss may only thin the layer."]}}}, "Si₃N₄": {"no_layer": "No layer was built, since by r²SCAN+rVV10 the whole molecule leaves within a second even at 100 °C, and no reaction that was found would leave a lasting product within an hour at 1 kPa and up to 400 °C."}}, "precursor_on_a_full_layer": {"W(110)": {"cell": "1.48 nm², with 136 atoms in the slab and its layer, 2×2 k-points and a cutoff of 510 eV", "not_searched": ["The clean face's reaction Mo(NtBu)₂(NMe₂)₂ → C₁₂H₂₉MoN₄* + H*, by C–H scission wasn't searched here."], "whole_molecule": {"held_by": "no bond or hydrogen bond, going by distances", "shortest_distances_Å": {"its H to an inhibitor's H": 1.95}, "height_of_its_Mo_above_the_undisturbed_layer's_highest_heavy_atom_Å": 1.8, "bader_charge_of_the_bound_molecule_e": 0.0, "binding_energy_eV": {"r²SCAN+rVV10": -1.08, "rev-vdW-DF2": -0.91, "optB88-vdW": -1.28, "spread": "0.37 eV (34%)"}, "vibrations": "estimated", "desorption": {"log10_prefactor_per_second_at_250_C": 19.7, "log10_rate_constant_per_second": {"r²SCAN+rVV10": [8.2, 10.4, 11.9], "rev-vdW-DF2": [10.2, 12.0, "at once"], "optB88-vdW": [5.8, 8.5, 10.3], "spread": [4.4, 3.5, null]}}}, "other_reactions": [{"equation": "Mo(NtBu)₂(NMe₂)₂ → Mo(NtBu)₂(NMe₂)* + NMe₂*", "r²SCAN+rVV10": {"reaction_energy_eV": -0.3}}]}}, "comparison": {"about": "These are calculated steps on ideal slabs, and no forecast of whether or where a film grows, even where the methods agree. A rule that we built on such steps called 22 of 50 published cases of selective deposition rightly (44%), where always saying “no selectivity” gets 25. What follows comes from the same states as the rates above. The precursor's uptake is how often an empty site gains it for at least a second. Where the bound molecule stays that long, every collision is assumed to count, less any that a calculated saddle before that state turns back. Otherwise it's the collisions times the chance of its likeliest reaction that leaves its central atom there. It has a range where a product can fall back or carry that atom off, or where the whole molecule, if it ignored its neighbours, would fill most sites but leaves within a second, as the further step that uses that state up takes a second or no time. Where r²SCAN+rVV10 has a by-product leave within that second, its calculated exit is the further step, and gives no range. By our own criterion the inhibitor stays where a lone molecule takes the layer's form within 100 s at 100 Pa, and then can't return to the gas within a second. A form that loses an H to a metal, or an acidic one to a bare metallic nitride's N or a metal's adsorbed O (whose hop to the metal is assumed), stays instead unless it's over 0.2 eV uphill in free energy, with that H adsorbed or gone as H₂ at 0.1 Pa, and always where we lack the H's energy. The layer is then taken to be complete, unless heat removes one of its molecules, or takes one over the top of a scission on a metal (other than a β hydrogen's), within a second, which may only thin it, and the precursor then has no rate. Nor has it where a form that wouldn't last crosses such a top, or loses one of two fragments other than H, sooner than it returns to the gas. Otherwise, where no form stays the surface is taken to be clean, though a few molecules may still break there, and where only another form does, whose layer wasn't calculated, the precursor has no rate. A layer is full by our own cut-off on what a further molecule gains, and a missing molecule's site is as it was before the inhibitor came. Further bonds, cross-links and reactions of a molecule's leftover ligands are left out, and only a few sorts of loss were searched. A form that has given off a by-product is assumed not to return, though on a hydroxylated oxide it might, by taking a neighbouring OH's proton.", "the_inhibitor's_fate": {"W(110)": {"note": "These leave out its decomposition, which has no calculated rate.", "r²SCAN+rVV10": ["stays unless it decomposes", "stays unless it decomposes", "stays unless it decomposes"], "rev-vdW-DF2": ["stays unless it decomposes", "stays unless it decomposes", "stays unless it decomposes"], "optB88-vdW": ["stays unless it decomposes", "stays unless it decomposes", "stays unless it decomposes"]}, "Si₃N₄": {"r²SCAN+rVV10": ["reacts too slowly to stay", "reacts too slowly to stay", "reacts too slowly to stay"], "rev-vdW-DF2": ["reacts too slowly to stay", "reacts too slowly to stay", "reacts too slowly to stay"], "optB88-vdW": ["reacts too slowly to stay", "reacts too slowly to stay", "reacts too slowly to stay"], "HSE06-D3(BJ)": ["reacts too slowly to stay", "reacts too slowly to stay", "reacts too slowly to stay"], "ωB97M-V": ["reacts too slowly to stay", "reacts too slowly to stay", "reacts too slowly to stay"]}}, "log10_of_the_precursor's_uptake_on_W(110)_over_that_on_Si₃N₄": {"without the inhibitor": {"r²SCAN+rVV10": [4.6, 5.5, 6.0], "rev-vdW-DF2": [6.9, 7.3, 7.6], "optB88-vdW": [2.8, 4.0, 4.8], "spread": [4.1, 3.3, 2.8]}}, "at_250_C": {"the inhibitor": "By r²SCAN+rVV10, on W(110) the inhibitor stays unless it decomposes, and on Si₃N₄ it reacts too slowly to stay. On W(110) no rate is given for the layer's loss by heat.", "without the inhibitor": "By r²SCAN+rVV10, on W(110) the precursor binds by 5.6 eV and stays, and is assumed to be taken up at every collision, which is an upper limit, as any barrier on its way in is left out. On Si₃N₄ the precursor is taken up by reacting (N–H* + Mo(NtBu)₂(NMe₂)₂ → N–Mo(NtBu)₂(NMe₂)* + HNMe₂), at about 10^-1 s⁻¹. Its calculated uptake is at least tenfold faster on W(110) by all 3 methods. It's over 1 s⁻¹ on both by optB88-vdW."}}, "run_times": {"about": "Measured hours of all the calculations that this pair draws on, most of which other records share. A card is a GPU.", "programs": ["dft", "dft", "PET-MAD-S 1.6.0", "dft-python", "simple-dftd3 1.7"], "r²SCAN+rVV10": {"core_hours": 2735.24}, "rev-vdW-DF2": {"core_hours": 204.5}, "optB88-vdW": {"core_hours": 273.43}, "HSE06-D3(BJ)": {"core_hours": 2.13, "card_hours": 0.12}, "ωB97M-V": {"core_hours": 0.4, "card_hours": 0.36}, "searches, and other runs": {"core_hours": 681.34, "card_hours": 0.3}}}